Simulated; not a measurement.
{"formula": "FePtAs6", "space_group": "C2/m", "property": "Mössbauer parameters", "of": {"nucleus": "57Fe"}, "method": {"name": "r²SCAN", "program": "dft", "known_error": "In our tests its isomer shifts missed 37 measured ones by 0.07 mm/s on average, and its splittings were typically a quarter off, but far more in FeSi, FeP and FeSe and where d orbitals are nearly degenerate."}, "notes": ["The parameters are for atoms at rest. Velocities are for the γ ray of 14.41 keV. The splitting has the sign of eQVzz, for the excited level's tabulated quadrupole moment Q of +160 mb (Stone, IAEA, INDC(NDS)-0833, 2021).", "The isomer shift is against α-iron, at room temperature, from the density at the nucleus by a straight line that is fitted to the measured shifts of 37 sites.", "Spin–orbit coupling is left out, which can move the gradients at and beside Pt. In our tests it moved some heavy elements' by next to nothing, and Bi's in Bi₂Se₃ by over half.", "The remaining notes are on the crystal's structure and ground state.", "The ground state's two gaps alone don't show whether spin–orbit coupling has inverted the bands."], "caution": "The crystal's structure or ground state is in some doubt; see the notes after the results.", "structure": {"cell": {"a": 11.845, "b": 8.39, "c": 8.408, "beta": 134.77}, "sites": [["Fe", "4e", 0.25, 0.25, 0], ["Pt", "4f", 0.25, 0.25, 0.5], ["As", "4i", 0.1434, 0, 0.2853], ["As", "4i", 0.1662, 0, 0.0143], ["As", "8j", 0.0113, 0.3525, 0.8572], ["As", "8j", 0.1469, 0.1547, 0.6587]], "relaxed_in": "r²SCAN", "starting_structure": "a guess, made by putting other elements into another crystal's structure, and relaxing or resizing it with learned potentials"}, "values": {"sites": {"Fe": {"isomer_shift_mm_per_s": 0.21, "quadrupole_splitting_mm_per_s": -0.26, "Vzz_1e21_V_per_m2": -1.44, "asymmetry": 0.79, "Vzz_axis": "at 57° to its shortest bond (to As)"}}}, "ground_state": {"method": "r²SCAN", "program": "dft", "energy_above_hull_meV_per_atom": 0, "magnetic_order": "none"}, "notes_on_the_results": {"notes": ["By Löwdin's projections, Fe's d orbitals hold 7.09 electrons, and dxy + dx²−y² − (dxz + dyz)/2 − dz² is −0.08, with z along the axis of Vzz. These counts move charge from anions to cations, so they compare only between sites with like neighbours, and to about 0.03 electron. A positive imbalance makes Vzz more positive, but uneven p orbitals, which aren't counted, often outweigh it.", "The remaining notes are on the crystal's structure and ground state.", "In r²SCAN, a gap as narrow as this crystal's is often half the real one, or less."]}, "run_times": {"this_property": ["r²SCAN single point with electric field gradients (16 atoms, 5×5×5 k-mesh): 24 s on 16 vCPUs (Intel Xeon).", "r²SCAN single point (16 atoms, 5×5×5 k-mesh): 15 s on 16 vCPUs (AMD EPYC).", "Together these used 10 vCPU-minutes."]}}